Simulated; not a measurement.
{"formula": "CaY5Ru4", "space_group": "P4/mmm", "property": "Mössbauer parameters", "of": {"nucleus": "99Ru"}, "method": {"name": "r²SCAN", "program": "dft", "known_error": "In our tests its isomer shifts missed 11 measured ones by 0.06 mm/s on average, of a range of 1.9."}, "notes": ["The parameters are for atoms at rest. Velocities are for the γ ray of 89.4 keV. The coupling is eQVzz, for the excited level's tabulated quadrupole moment Q of +231 mb (Stone, IAEA, INDC(NDS)-0833, 2021). A site's number counts its element's sites in the structure's order.", "The isomer shift is against Ru metal, from the density at the nucleus by a straight line that is fitted to the measured shifts of 11 sites. Four of those are complex ions, which we calculated in salts of our own choice. We haven't compared this nucleus's calculated couplings with measured ones."], "values": {"sites": {"Ru1": {"isomer_shift_mm_per_s": -0.12, "quadrupole_coupling_mm_per_s": 0.22, "Vzz_1e21_V_per_m2": 2.85, "asymmetry": 0, "Vzz_axis": "along c"}, "Ru2": {"isomer_shift_mm_per_s": -0.21, "quadrupole_coupling_mm_per_s": 0.02, "Vzz_1e21_V_per_m2": 0.25, "asymmetry": 0, "Vzz_axis": "along c"}}, "mean_isomer_shift_mm_per_s": -0.16}, "structure": {"cell": {"a": 3.424, "c": 19.577}, "sites": [["Ca", "1a", 0, 0, 0], ["Y", "1d", 0.5, 0.5, 0.5], ["Y", "2h", 0.5, 0.5, 0.1591], ["Y", "2h", 0.5, 0.5, 0.3284], ["Ru", "2g", 0, 0, 0.2373], ["Ru", "2g", 0, 0, 0.4136]], "relaxed_in": "r²SCAN", "starting_structure": "a calculated one from the Alexandria database"}, "ground_state": {"method": "r²SCAN", "program": "dft", "energy_above_hull_meV_per_atom": 28, "magnetic_order": "none"}, "notes_on_the_results": {"notes": ["By Löwdin's projections, Ru1's d orbitals hold 7.55 electrons, and dxy + dx²−y² − (dxz + dyz)/2 − dz² is −0.05, with z along the axis of Vzz; Ru2's d orbitals hold 7.58 electrons, and dxy + dx²−y² − (dxz + dyz)/2 − dz² is −0.02, with z along the axis of Vzz. These counts move charge from anions to cations, so they compare only between sites with like neighbours, and to about 0.03 electron. A positive imbalance makes Vzz more positive, but uneven p orbitals, which aren't counted, often outweigh it."]}, "run_times": {"this_property": ["r²SCAN single point with electric field gradients (10 atoms, 1,734 k-points): 17 s on 16 vCPUs (AMD EPYC).", "r²SCAN single point with electric field gradients (10 atoms, 800 k-points): 45 s on 4 vCPUs (AMD EPYC).", "r²SCAN single point (10 atoms, 400 k-points): 34 s on 4 vCPUs (AMD EPYC).", "Together these used 9.8 vCPU-minutes."]}}